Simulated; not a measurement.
{"formula": "YAgGa5", "space_group": "P4/mmm", "property": "orbital make-up of the electronic states", "method": {"name": "r²SCAN, with Löwdin's projections of the states", "program": "our DFT code", "known_error": "In our tests on 61 crystals, our DFT code and VASP agreed within 0.05 eV on a centre and 1 point on a share nine times in ten, but another choice of orbitals often changes a share by 10 to 60% of itself, and typically moves a centre by 0.1 eV, or by 0.3 for an early metal's d and 0.7 for a metal's p."}, "notes": ["Our DFT code projects the states on free atoms' orbitals, made orthogonal by Löwdin's method, and our own script averages over energy, so counts and shares are approximate.", "A shell's centre is the mean energy of the middle 80% of its filled states, over all its element's atoms, and its marks are the means around their 10% and 90% points. Its count includes its share of the bonds, so a formally empty shell has one too.", "Energies are from the Fermi level, and states are counted down to −12 eV, or −17 for Y 4d, Ga 4s and Ga 4p. A shell may have gaps between its marks, so its centre is a mean and needn't be a level. Weight in a distant band can pull a mark far out, and the centre too.", "Densities of states are of both spins, and are converged to about 5%, except beside narrow peaks and in dips. Those at the Fermi level are averaged over about 0.1 eV, so beside a steep edge they take in its tail.", "The rest of the states lies in shells that aren't named, such as most elements' outer s, or in no orbital, as between the atoms. Most metals' empty p shells aren't projected on, so their neighbours' counts and shares take in part of that weight.", "The d shell of Y is wide enough to take in part of the neighbours' states, so its weight in the filled states and at the Fermi level can be too high."], "values": {"filled_shells": {"Y 4d": {"electrons_per_atom": 2.4, "centre_eV": -3.08, "lower_mark_eV": -7.2, "upper_mark_eV": -0.6}, "Ag 4d": {"electrons_per_atom": 9.6, "centre_eV": -6.26, "lower_mark_eV": -7.3, "upper_mark_eV": -4.9}, "Ga 4s": {"electrons_per_atom": 1.2, "centre_eV": -6.32, "lower_mark_eV": -9.3, "upper_mark_eV": -1.9}, "Ga 4p": {"electrons_per_atom": 2.0, "centre_eV": -3.59, "lower_mark_eV": -8.1, "upper_mark_eV": -0.8}}, "states_at_the_fermi_level_per_eV_per_atom": 0.37, "mean_states_per_eV_per_atom_in_ranges_from_the_fermi_level": {"−1.5 to 0 eV": 0.32, "−0.3 to 0 eV": 0.32, "0 to 0.3 eV": 0.39, "0 to 1.5 eV": 0.37}, "shares_at_the_fermi_level_percent": {"Ga 4p": 55, "Ga 4s": 21, "Y 4d": 16, "Ag 4d": 4, "the rest": 4}, "states_at_the_fermi_level_per_eV_per_atom_of_its_element": {"Y 4d": 0.41, "Ag 4d": 0.1, "Ga 4s": 0.11, "Ga 4p": 0.29}}, "structure": {"cell": {"a": 4.45, "c": 6.844}, "sites": [["Y", "1a", 0, 0, 0], ["Ag", "1b", 0, 0, 0.5], ["Ga", "1c", 0.5, 0.5, 0], ["Ga", "4i", 0, 0.5, 0.2912]], "relaxed_in": "r²SCAN", "starting_structure": "a calculated one from the Alexandria database"}, "ground_state": {"method": "r²SCAN", "program": "our DFT code", "energy_above_hull_meV_per_atom": 102, "magnetic_order": "none"}, "notes_on_the_results": {"notes": ["Within 1.5 eV of the Fermi level the density of states, per eV and atom and averaged over about 0.1 eV, is highest (0.42) at +1.10 eV. Within 1.5 eV of the Fermi level it is lowest (0.29) at −0.80 eV."]}, "run_times": {"this_property": ["Our DFT code, r²SCAN single point with density of states (7 atoms, 320 k-points, 2,250-point k-mesh for the density of states): 24 s on 4 vCPUs (AMD EPYC)."]}}